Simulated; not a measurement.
{"formula": "Ag2Cr3NbS8", "space_group": "P2/m", "property": "magnetic ground state among collinear orders", "method": {"name": "r²SCAN", "program": "dft", "known_error": "On insulators without a U in our tests, it told rightly whether a magnet has a net moment or is an antiferromagnet in 124 of 135, missed measured ordered moments by 0.4 μB on average, and gave an order to 9 of 22 that really have none. Its competing phases and elements may have used any of our builds. Put on one zero, their energies agreed within 0.13 meV per atom in nine of ten, but about one magnetic run in fifty ended in another state."}, "notes": ["The moments are spins alone, and a site's is that within a sphere whose radius is about 0.4 of its atom's shortest bond.", "A label such as Cr1 counts that element's sites, in the structure's order."], "caution": "Some of these results are doubtful; see the notes after them.", "structure": {"cell": {"a": 6.003, "b": 6.951, "c": 6.559, "beta": 96.86}, "sites": [["Ag", "1a", 0, 0, 0], ["Ag", "1b", 0, 0.5, 0], ["Cr", "1c", 0, 0, 0.5], ["Cr", "2l", 0.5, 0.2507, 0.5], ["Nb", "1f", 0, 0.5, 0.5], ["S", "2m", 0.3091, 0, 0.3019], ["S", "2n", 0.3152, 0.5, 0.2878], ["S", "4o", 0.1974, 0.2456, 0.7144]], "relaxed_in": "r²SCAN", "starting_structure": "a calculated one from the Materials Project"}, "values": {"magnetic_order": "antiferromagnetic", "kind_of_order_is_decided_in_this_method": true, "net_moment_μB_per_formula_unit": 0.0, "site_moments_μB": {"Cr1": [2.7, -2.7], "Cr2": [2.69, -2.69], "S1": [0.06, -0.06], "S3": [0.04, -0.04]}, "list_of_orders": [{"order": "the ground state's order (spins opposed in none of the Cr2–Cr2 pairs at 3.47 Å, none of the Cr1–Cr2 pairs at 3.47 Å, all of the Cr2–Cr2 pairs at 3.52 Å and all of the Cr1–Cr1 pairs at 6.52 Å)", "energy_meV_per_magnetic_atom": -10.1}, {"order": "spins opposed in none of the Cr2–Cr2 pairs at 3.47 Å, none of the Cr1–Cr2 pairs at 3.47 Å, all of the Cr2–Cr2 pairs at 3.52 Å and none of the Cr1–Cr1 pairs at 6.52 Å", "energy_meV_per_magnetic_atom": -8.7}, {"order": "spins opposed in none of the Cr2–Cr2 pairs at 3.47 Å, none of the Cr1–Cr2 pairs at 3.47 Å, none of the Cr2–Cr2 pairs at 3.52 Å and all of the Cr1–Cr1 pairs at 6.52 Å", "energy_meV_per_magnetic_atom": -2.0}, {"order": "parallel spins", "energy_meV_per_magnetic_atom": 0}, {"order": "spins opposed in all of the Cr2–Cr2 pairs at 3.47 Å, half of the Cr1–Cr2 pairs at 3.47 Å, all of the Cr2–Cr2 pairs at 3.52 Å and none of the Cr1–Cr1 pairs at 6.52 Å", "energy_meV_per_magnetic_atom": 4.0}]}, "ground_state": {"method": "r²SCAN", "program": "dft", "energy_above_hull_meV_per_atom": 38}, "notes_on_the_results": {"notes": ["By their coarse meshes of k-points, the list's energies can be several meV off.", "Another structure of this formula, one from the Materials Project in space group C2, lies 27 meV per atom below the crystal.", "Spins are opposed in all of the Cr2–Cr2 pairs at 3.47 Å and in none of the Cr1–Cr2 pairs at 3.47 Å. The spins form (011) layers 1.2 to 2.4 Å apart, three up and three down.", "This is the lowest state found from 19 collinear starts. The list's distances and energies, per Cr, are from rougher runs with fewer k-points, on the structure relaxed from parallel spins. With the two compared states relaxed and with the full k-points, this state lies 12.2 meV per Cr below parallel spins. The list leaves out further states, from +2.3 up.", "Without a U, the gap in r²SCAN of a compound with moments on an open d shell can be several times too narrow."]}}